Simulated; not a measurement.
{"material": "amorphous Ti₅₂Si₃₀La₁₈ oxide", "family": "optical oxide films and glasses", "design": {"base": "Ti", "second": "Si", "second_percent": 30, "third": "La", "third_percent": 18, "fourth": null, "fourth_percent": 0}, "nominal_atomic_percent": {"La": 6.19, "O": 65.64, "Si": 10.31, "Ti": 17.87}, "method": "The learned potential PET-MAD-S 1.6 cooled 6 melts of about 98 atoms (starting temperature 3700 to 4000 K) at 81 to 89 K/ps, with its pressure corrected to DFT's, to 45% of their starting temperature, and then to 300 K in a few ps. r²SCAN+rVV10 then relaxed each glass's atoms and volume at 0 K. Springs kept the hot anions from pairing. So fast a quench leaves more disorder than a real glass has, and the composition may really crystallise or unmix. VASP then calculated the cells in r²SCAN+rVV10 at one k-point, without spin. A cell counts as relaxed if no force is over 0.15 eV/Å. A learned potential proposes how the ions follow a strain or a field, and directions in which it slides are pinned. That can leave one cell's modulus a fifth too high. The moduli are Voigt's averages, an upper bound. Neighbours are counted within 1.32 times the cation's usual distance to its three nearest anions, and their means are over the cations. The mean bond length averages each kind of bond's median. The formation energy is from the elements' crystals and molecules, whose runs had their own cutoff and k-meshes, with no correction. The electrons' responses are plain r²SCAN's. The spectrum is of independent electrons on a finer mesh, with the empty bands raised by HSE06's shift. Tauc's line is fitted where α is 30,000 to 200,000 per cm, and no gap is given where it ends well below the cells' lowest transitions. The index is at 633 nm, from ε∞ in a finite field, with that spectrum's dispersion.", "check_against_measurements": {"summary": "Against measurements on dense films and bulk glasses of oxides and oxynitrides, this method's mean error, and its root-mean-square error in a change, were: density 1% low and 5% (45 cases); Young's modulus 18% low and 21% (29 cases); index 1% high and 3% (34 cases); dielectric constant κ 3% low and 37% (76 cases); Tauc gap 13% low and 23% (31 cases, and 1 with no value). Over amorphous materials of all sorts, they were 1% high and 2% for 50 bond lengths, and 1% high and 13% for 53 coordination numbers. No formation energy or thermal conductivity was compared.", "properties": {"density": {"bar": "met", "least_change_taken_as_resolved": "12%"}, "Young's modulus": {"bar": "missed, with an error in a change of 21% (23% among films), against a bar of 11% and 64% for predicting no change", "least_change_taken_as_resolved": "26%"}, "refractive index": {"bar": "missed, with an error in a change of 4.1% among films, against a bar of 3.5% and 19% for predicting no change", "least_change_taken_as_resolved": "7%"}, "dielectric constant κ": {"bar": "missed, with an error in a change of 37% (45% among films), against a bar of 15% and 90% for predicting no change", "least_change_taken_as_resolved": "57%"}, "Tauc gap": {"bar": "missed, with an error in a change of 23%, against a bar of 9% and 39% for predicting no change", "least_change_taken_as_resolved": "26%"}, "mean bond length": {"bar": "missed, with an error in a change of 2.7% among films, against a bar of 2% and 22% for predicting no change", "least_change_taken_as_resolved": "4%"}, "mean coordination number": {"bar": "missed, with an error in a change of 13% (15% among films), against a bar of 10% and 69% for predicting no change", "least_change_taken_as_resolved": "17%"}}}, "density_g_per_cm3": {"mean": 3.954, "standard_error": 0.041, "cells": 6}, "youngs_modulus_gpa": {"mean": 92.651, "standard_error": 2.826, "cells": 6}, "refractive_index": {"mean": 2.046, "standard_error": 0.011, "cells": 4}, "static_dielectric_constant": {"mean": 18.097, "standard_error": 0.663, "cells": 4}, "tauc_gap_ev": {"mean": 4.326, "standard_error": 0.019, "cells": 4}, "mean_coordination": {"mean": 5.35, "standard_error": 0.049, "cells": 6}, "mean_bond_length_angstrom": {"mean": 2.017, "standard_error": 0.007, "cells": 6}, "formation_energy_ev_per_atom": {"mean": -3.292, "standard_error": 0.004, "cells": 6}, "reuss_lower_bound_on_youngs_modulus_gpa": 85.036, "neighbours": {"La": {"O": {"number": 7.806, "median_distance_angstrom": 2.556}}, "O": {"La": {"number": 0.724, "median_distance_angstrom": 2.556}, "Si": {"number": 0.637, "median_distance_angstrom": 1.63}, "Ti": {"number": 1.438, "median_distance_angstrom": 1.917}}, "Si": {"O": {"number": 4.049, "median_distance_angstrom": 1.63}}, "Ti": {"O": {"number": 5.264, "median_distance_angstrom": 1.917}}}, "spectrum": {"note": "Near and below the gap it includes the defect states that so fast a quench leaves.", "photon_energy_ev": [3.3, 3.8, 4.3, 4.8, 5.3, 5.8, 6.3, 6.8, 7.3], "epsilon_2": [0.0, 0.0, 0.026, 0.651, 2.351, 3.471, 4.005, 4.001, 3.894]}, "notes_on_the_results": {"remarks": ["HSE06's highest filled and lowest empty levels at Γ, which may be a defect's, lie 4.48, 4.53, 4.35, 4.26 eV apart in the cells. It puts the six levels on each side of the gap 1.23 eV further apart, on average, than r²SCAN does.", "Tauc's line is fitted to the cells' mean r²SCAN spectrum of independent electrons, raised by that much, where α is 30,000 to 200,000 cm⁻¹. α first reaches 10,000 cm⁻¹ at 4.50 eV and 100,000 cm⁻¹ at 4.95 eV.", "The cells' own indices are 2.072, 2.027, 2.026, 2.057, and those cells' mean density is 4.000 g/cm³."]}, "run_times": ["melt and quench on the learned potential PET-MAD-S 1.6 (with VASP's single points, to correct its pressure), 6 runs (96 to 102 atoms): 5,801 to 8,369 s each on 4 vCPUs (AMD EPYC).", "r²SCAN+rVV10 relaxation in VASP, 6 runs (96 to 102 atoms): 335 to 1,019 s each on 16 vCPUs (AMD EPYC, Intel Xeon).", "r²SCAN response to a field in VASP, 4 runs (96 to 102 atoms): 2,048 to 2,840 s each on 16 vCPUs (AMD EPYC).", "r²SCAN+rVV10 force constants in VASP, 4 runs (96 to 102 atoms): 704 to 1,010 s each on 16 vCPUs (AMD EPYC, Intel Xeon).", "r²SCAN+rVV10 elastic constants in VASP, 6 runs (96 to 102 atoms): 989 to 2,024 s each on 16 vCPUs (AMD EPYC, Intel Xeon).", "HSE06 levels in VASP, 4 runs (96 to 102 atoms): 222 to 363 s each on 16 vCPUs (AMD EPYC, Intel Xeon).", "r²SCAN optical spectrum in VASP, 4 runs (96 to 102 atoms): 572 to 1,169 s each on 16 vCPUs (AMD EPYC, Intel Xeon)."]}